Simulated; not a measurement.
{"formula": "CsNbB2O6", "space_group": "Pmn2_1", "property": "relaxed structure and ground state", "method": {"name": "revPBE+D3", "program": "dft", "in_general": "The crystal is relaxed with density functional theory in a plane-wave PAW code, using revPBE+D3, with spin. That is revPBE, a GGA functional, with the D3(BJ) correction for dispersion forces. DFT starts from a learned potential's guess (PET-MAD or PET-OMat) where that lies near the starting structure, and from the starting structure too where the guess goes far. A few collinear magnetic orders are tried wherever a moment survives, and the relaxation keeps the starting symmetry unless such an order lowers it. All this is at 0 K, for perfectly ordered crystals, without zero-point energy, spin–orbit coupling or a Hubbard U."}, "values": {"volume_Å3_per_atom": 15.04, "density_g_per_cm3": 3.79, "formation_energy_eV_per_atom": -2.413, "band_gap_eV": 3.43, "least_direct_gap_eV": 3.58, "magnetic_order": "none"}, "structure": {"cell": {"a": 7.617, "b": 4.037, "c": 9.785}, "sites": [["Cs", "2a", 0, 0.0357, 0], ["Nb", "2a", 0, 0.3716, 0.3936], ["B", "4b", 0.1635, 0.5139, 0.6815], ["O", "2a", 0, 0.5433, 0.7477], ["O", "2a", 0, 0.9273, 0.3936], ["O", "4b", 0.1774, 0.4303, 0.5471], ["O", "4b", 0.1907, 0.4228, 0.2584]], "relaxed_in": "revPBE+D3", "starting_structure": "a measured one from the Crystallography Open Database", "before_relaxation": {"space_group": "Pmn2_1", "cell": {"a": 7.527, "b": 3.988, "c": 9.717}, "sites": [["Cs", "2a", 0, 0.073, 0], ["Nb", "2a", 0, 0.3852, 0.3913], ["B", "4b", 0.1633, 0.509, 0.6784], ["O", "2a", 0, 0.535, 0.7453], ["O", "2a", 0, 0.94, 0.3904], ["O", "4b", 0.1782, 0.446, 0.5432], ["O", "4b", 0.1902, 0.437, 0.2677]]}}, "measured": ["Measured at an unlisted temperature: a = 7.527 Å, b = 3.988 Å and c = 9.717 Å (Akella and Keszler, Journal of Solid State Chemistry, 1995; COD 1510644). The relaxed volume is 3.2% larger. In the measured cell, the relaxed fractional coordinates put every atom within 0.15 Å of its measured place."], "notes_on_the_results": {"notes": ["Relaxed CsNbB₂O₆: space group Pmn2_1, 20 atoms in the primitive cell, 15.04 Å³ per atom, 3.79 g/cm³", "Neighbours: Cs has 8 O at 3.13 to 3.31 Å [5 more O at 3.82 to 3.88 Å]. Nb has 6 O at 1.79 to 2.24 Å [NbO₆ octahedron, uneven bonds, angles 83 to 97°]. B has 3 O (1 at 1.36, 1 at 1.37 and 1 at 1.41 Å). O1 has 2 B at 1.41 Å (124° apart) and 2 Cs at 3.17 and 3.21 Å. O2 has 2 Nb at 1.79 and 2.24 Å (180° apart). O3 has 1 B at 1.36 Å, 1 Nb at 2.03 Å (B–O–Nb 134°) and 2 Cs at 3.13 and 3.30 Å. O4 has 1 B at 1.37 Å, 1 Nb at 1.98 Å (B–O–Nb 171°) and 1 Cs at 3.31 Å. The shortest Cs–B distance is 3.61 Å.", "DFT ends in this structure both from the starting structure and from a learned potential's guess.", "Formation energy: −2.413 eV per atom, from bcc Cs (space group Im-3m), bcc Nb (space group Im-3m), α-rhombohedral B (space group R-3m) and O₂ molecules.", "Magnetism: no moments survive from a start with parallel spins.", "Band gap (revPBE+D3): 3.43 eV, indirect, from the zone-boundary point k = (0, 0.5, 0) to Γ. The least direct gap is 3.58 eV, at Γ. Here k is in the reciprocal axes of the conventional cell."]}, "run_times": {"this_calculation": ["revPBE+D3 single point, 3 runs (20 atoms): from 20 s (36 k-points, spin-polarised) to 25 s (126 k-points) on 4 vCPUs (AMD EPYC), summing to 66 s.", "revPBE+D3 relaxation, 2 runs (20 atoms): 28 s (36 k-points, 7 steps) and 31 s (24 k-points, 8 steps) on 4 vCPUs (AMD EPYC).", "revPBE+D3 single point with band energies (20 atoms, 36 k-points, bands at 68 k-points): 17 s on 16 vCPUs (Intel Xeon).", "revPBE+D3 single point with band energies, 2 runs (20 atoms, 36 k-points): 14 s (bands at 10 k-points) and 21 s (bands at 29 k-points) on 4 vCPUs (AMD EPYC).", "s-dftd3, D3 dispersion energies at several volumes (20 atoms): 1 s on 4 vCPUs (AMD EPYC).", "Together these used 15 vCPU-minutes."]}}